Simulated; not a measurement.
{"formula": "Y2FeB", "space_group": "R3m", "property": "relaxed structure and formation energy", "method": {"name": "r²SCAN+rVV10", "program": "dft", "known_error": "On layered crystals in our tests, it missed measured formation enthalpies by 0.08 eV per atom and volumes by 1.9% on average. Its competing phases and elements may have used any of our builds. Put on one zero, their energies agreed within 0.13 meV per atom in nine of ten, but about one magnetic run in fifty ended in another state."}, "notes": ["A learned potential took the relaxation's first steps, and DFT finished it. No distortion of lower symmetry was looked for, except any that an order of spins or orbitals brings, so the crystal may be unstable against one.", "The hull is built from a list of measured and predicted phases of these elements, in the same method. Most of those were relaxed by a learned potential and then loosely by DFT, which in a few left the potential's cell as it was.", "In our tests the cohesive energies of 22 transition metals missed by 0.4 eV per atom on average, and a compound carries its elements' errors in proportion.", "The states at the Fermi level are averaged over about 0.1 eV.", "A label such as Y1 counts that element's sites, in the structure's order.", "Our list of phases has no other structure of this formula, so none was compared.", "r²SCAN puts the magnetic metals Cr, Fe and Co too low in energy beside many of their compounds, so one that has been made can seem unstable, most of all where that element is among its competing phases. In our tests, the formation energies of CoSb, Co₂P, Zr₂Co, HfCo₂, FeGe, FeSi and Cr₃Si lay about 0.1 to 0.2 eV per atom above measured ones, but those of Pt's alloys with Cr or Fe (CrPt₃, FePt, FePt₃ and Fe₃Pt) lay about as far below.", "r²SCAN+rVV10 can give a metal moments that are too large, or that the real one lacks, and can choose the wrong order."], "structure": {"cell": {"a": 3.645, "c": 21.155}, "sites": [["Y", "3a", 0, 0, 0], ["Y", "3a", 0, 0, 0.1751], ["Fe", "3a", 0, 0, 0.4199], ["B", "3a", 0, 0, 0.7554]], "relaxed_in": "r²SCAN+rVV10", "before_relaxation": {"source": "a calculated one from the Alexandria database", "space_group": "R3m", "cell": {"a": 3.617, "c": 21.129}, "sites": [["Y", "3a", 0, 0, 0], ["Y", "3a", 0, 0, 0.174], ["Fe", "3a", 0, 0, 0.4202], ["B", "3a", 0, 0, 0.7537]]}}, "values": {"formation_energy_eV_per_atom": -0.128, "energy_above_hull_meV_per_atom": 126, "cohesive_energy_eV_per_atom": 5.11, "band_gap_eV": 0.0, "states_at_fermi_level_per_eV_per_atom": 0.59, "unenhanced_sommerfeld_coefficient_mJ_per_K2_per_mol_of_atoms": 1.38, "density_g_per_cm3": 5.0, "volume_Å3_per_atom": 20.29, "magnetic_order": "ferromagnetic", "kind_of_order_is_decided_in_this_method": true, "net_moment_μB_per_formula_unit": 1.07, "dimensions_of_bonding": 2, "is_polar": true, "nearest_neighbours_Å": {"Fe–B": 2.11, "Y–B": 2.79, "Y–Fe": 2.79}, "neighbours": {"Y1": "3 Fe at 2.79 Å, 3 B at 2.82 Å and 7 Y (6 at 3.65 and 1 at 3.70 Å)", "Y2": "3 B at 2.79 Å, 3 Fe at 2.82 Å and 7 Y (6 at 3.65 and 1 at 3.70 Å)", "Fe": "3 B at 2.11 Å and 6 Y (3 at 2.79 and 3 at 2.82 Å) [FeB₃ trigonal plane]", "B": "3 Fe at 2.11 Å and 6 Y (3 at 2.79 and 3 at 2.82 Å)"}, "shortest_distances_of_other_pairs_Å": {"Fe–Fe": 3.65}, "lowest_mixture_of_other_formulas": [{"formula": "YB2", "space_group": "P6/mmm", "share_of_atoms": 0.348, "formation_energy_eV_per_atom": -0.653, "structure_is_from": "the Materials Project"}, {"formula": "Y", "share_of_atoms": 0.348}, {"formula": "Y2Fe14B", "space_group": "P4_2/mnm", "share_of_atoms": 0.304, "formation_energy_eV_per_atom": -0.087, "structure_is_from": "the Materials Project"}], "energy_above_that_mixture_meV_per_atom": 126}, "notes_on_the_results": {"notes": ["The strongest bonds, judged by their lengths, form layers, and the shortest contact between those is Y–Y at 3.95 Å.", "The formation energy is relative to hcp Y (ferromagnetic in r²SCAN+rVV10, unlike the real metal; the moments lower that metal by about 40 meV per Y atom), ferromagnetic bcc Fe and α-rhombohedral B."]}, "run_times": {"relaxation_and_ground_state": ["The learned potential PET-OMat, first guess at the structure, which DFT may not use (4 atoms): 8 s on 4 vCPUs (AMD EPYC).", "r²SCAN+rVV10 single point, 9 runs: from 7 s (4 atoms, 400 k-points, light settings) to 25 s (4 atoms, 1,600 k-points, spin-polarised, light settings) on 4 vCPUs (AMD EPYC), summing to 2.3 min.", "r²SCAN+rVV10 single point, 8 runs (spin-polarised): from 7 s (8 atoms, 200 k-points, light settings) to 1.7 min (16 atoms, 784 k-points) on 16 vCPUs (AMD EPYC), summing to 5.0 min.", "r²SCAN+rVV10 relaxation, 4 runs (spin-polarised): from 15 s (4 atoms, 578 k-points, 6 steps) to 53 s (16 atoms, 120 k-points, 6 steps) on 16 vCPUs (AMD EPYC), summing to 2.4 min.", "r²SCAN+rVV10 single point with band energies (4 atoms, 3,136 k-points, bands at 300 k-points, spin-polarised): 35 s on 16 vCPUs (AMD EPYC).", "Together these used 2.3 vCPU-hours."]}}